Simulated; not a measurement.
{"formula": "Ca2LaPtO6", "space_group": "P2_1/c", "property": "plasma frequency and Fermi velocity", "method": {"name": "r²SCAN", "program": "The DFT code and BoltzTraP2 26.3.1", "known_error": "In our tests on 28 metals, its plasma frequencies missed the measured ones by 13% in the median and were mostly too high, most of all in the magnets Fe and FeSn, at 1.7 and 2.6 times the measured."}, "notes": ["BoltzTraP2 interpolated the bands from 572 irreducible k-points. The sums over the Fermi surface are at 300 K, without spin–orbit coupling. The plasma frequency is Drude's, unscreened. All electrons are taken to have one mean free path λ, which isn't calculated. Correlations that make electrons heavier are left out.", "These are the figures of the magnetic order that is given, and can change much with that order.", "The remaining notes are on the crystal's structure and ground state.", "Without a U, r²SCAN can turn an insulating oxide or halide with moments into a metal.", "The magnetic orders were compared without spin–orbit coupling, which is strong on Pt, and can change which is lowest.", "r²SCAN can give a metal moments that are too large, or that the real one lacks, and can choose the wrong order."], "caution": "The crystal's structure or ground state is in some doubt; see the notes after the results.", "values": {"plasma_frequency_eV": 0.5, "rms_fermi_velocity_1e5_m_per_s": 0.71, "resistivity_times_mean_free_path_1e-16_ohm_m2": 156, "lowest_plasma_frequency_eV": 0.43, "highest_plasma_frequency_eV": 0.53, "resistivity_times_mean_free_path_along_best_axis_1e-16_ohm_m2": 135, "resistivity_times_mean_free_path_along_worst_axis_1e-16_ohm_m2": 191, "spin_polarisation_of_current_percent": -100}, "structure": {"cell": {"a": 5.668, "b": 5.923, "c": 9.877, "beta": 124.12}, "sites": [["Ca", "4e", 0.2699, 0.0574, 0.7464], ["La", "2a", 0, 0, 0], ["Pt", "2d", 0.5, 0, 0.5], ["O", "4e", 0.1512, 0.0614, 0.2787], ["O", "4e", 0.2813, 0.6843, 0.0624], ["O", "4e", 0.4094, 0.2261, 0.078]], "relaxed_in": "r²SCAN", "starting_structure": "a calculated one from the Alexandria database"}, "ground_state": {"method": "r²SCAN", "program": "dft", "energy_above_hull_meV_per_atom": 111, "magnetic_order": "ferromagnetic"}, "notes_on_the_results": {"notes": ["The plasma frequency is 0.53 eV along b, 0.52 along c and 0.43 normal to the bc plane, with a root mean square of 0.50.", "The resistivity times λ is 135 × 10⁻¹⁶ Ω m² along b, 152 at 8° from c and 191 at 8° from the normal to the bc plane, with a harmonic mean of 156.", "The mean plasma frequency is 0.01 eV for the majority spin and 0.50 eV for the minority spin, which add in squares. In these sums the two spins have 0.00 and 0.26 states per eV and atom. With one relaxation time, the current's spin polarisation is 100%, in favour of the minority spin.", "The remaining notes are on the crystal's structure and ground state.", "Spin–orbit coupling takes the ground state's density of states at the Fermi level from 0.33 to 0.51 per eV per atom. So large a change may come from a sharp peak, and is then unreliable.", "Spin–orbit coupling takes the ground state's largest spin moment from 0.35 to 0.21 μB."]}, "run_times": {"this_property": ["r²SCAN single point with band energies, 5 runs (20 atoms, 384 k-points, spin-polarised): from 47 s (bands at 84 k-points) to 1.7 min (bands at 320 k-points) on 16 vCPUs (AMD EPYC), summing to 6.5 min.", "BoltzTraP2, band interpolation and Boltzmann transport, 3 runs (20 atoms, 10 bands): from 3 s (84 irreducible k-points) to 4 s (572 irreducible k-points) on 4 vCPUs (AMD EPYC), summing to 10 s.", "Together these used 1.7 vCPU-hours."]}}